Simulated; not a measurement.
{"formula": "GdNiBi", "space_group": "F-43m", "property": "lattice thermal conductivity", "of": {"temperature_K": 300}, "method": {"name": "the phonons' Boltzmann equation with three-phonon, four-phonon and isotope scattering but none by spins, and wave-like tunnelling between branches, on forces from r²SCAN", "program": "The DFT code, phono3py 4.13 and FourPhonon 1.3, with our own scripts for the force constants", "known_error": "In our test of r²SCAN near 300 K on 44 crystals that are bonded in three dimensions, it lay typically 13% above single crystals' measured values and 50% above polycrystals', and one in ten was off by a factor of 2. None of those was a metal or a magnet, or held hydrogen."}, "notes": ["The crystal is taken as perfectly ordered, and any mixing of its elements on one kind of site, as in a solid solution, would usually lower the conductivity, and greatly if their masses differ widely.", "The conductivity is a mean over directions, for the perfect lattice as it is at 0 K, whether or not that survives to this temperature.", "The strongest bonds set the cubic forces' share, which says little of a loosely held atom.", "The carriers' medians are weighted by the heat that each mode carries, and that of the free path needn't be the product of the other two. These medians follow whichever modes still carry the heat, so more scattering can raise them.", "Branches are counted from the lowest at each wavevector.", "The phonons' mesh has 4,913 wavevectors, and a listed mode's share of the heat is that of all its equivalent wavevectors together. The modes nearest Γ also stand for the longer waves that the mesh misses, so their shares, and those of the lowest frequencies, depend on the mesh.", "Tunnelling between branches is in the conductivity, and is left out of the shares of the heat and of the medians.", "The grains' walls are taken to scatter every phonon.", "The heat capacity and the diffusivity too are the vibrations' alone.", "Wavevectors q are in the reciprocal axes of the conventional cell.", "The vibrations are calculated without spin–orbit coupling, which can shift them with such heavy atoms.", "The remaining notes are on the crystal's structure and ground state.", "Without spin–orbit coupling, the gap in r²SCAN of a compound of Pb, Bi or Po can be far wider than the real one, as it is in PbTe and Bi₂Te₃.", "r²SCAN can choose the wrong magnetic order, or give one to a crystal that really has none."], "caution": "Some of these results are doubtful; see the notes after them.", "values": {"conductivity_W_per_m_K": 8.0, "isotopically_pure_conductivity_W_per_m_K": 8.1, "conductivity_in_100_nm_grains_W_per_m_K": 5.9, "frequency_below_which_heat_is_carried_in_100_nm_grains_cm-1": {"50%": 74, "90%": 119}, "percent_of_heat_by_the_lowest_three_branches_in_100_nm_grains": 78, "lattice_thermal_diffusivity_mm2_per_s": 4.5, "isochoric_heat_capacity_MJ_per_m3_K": 1.77, "heat_carriers": {"median_free_path_nm": 25, "median_speed_km_per_s": 2.0, "median_lifetime_ps": 13, "percent_of_heat_capacity_that_carries_half_the_heat": 5.3}, "frequency_below_which_heat_is_carried_cm-1": {"50%": 68, "90%": 115}, "percent_of_heat_by_frequency_cm-1": {"0 to 20": 7, "20 to 40": 13, "40 to 60": 20, "60 to 80": 24, "80 to 100": 18, "100 to 120": 11, "120 to 140": 6, "over 140": 1}, "percent_of_heat_by_branch": {"1": 20, "2": 27, "3": 35, "4": 11, "5": 4, "6": 3, "7 to 9": 1}, "modes_that_carry_the_most_heat": [{"branch": 3, "at": "q = (1/17, 1/17, 1/17)", "equivalent_wavevectors": 8, "frequency_cm-1": 19, "speed_km_per_s": 3.7, "lifetime_ps": 130, "percent_of_heat": 3.8}, {"branch": 3, "at": "q = (3/17, 1/17, 1/17)", "equivalent_wavevectors": 24, "frequency_cm-1": 39, "speed_km_per_s": 3.9, "lifetime_ps": 31, "percent_of_heat": 2.2}, {"branch": 3, "at": "q = (3/17, 3/17, 1/17)", "equivalent_wavevectors": 24, "frequency_cm-1": 49, "speed_km_per_s": 3.5, "lifetime_ps": 28, "percent_of_heat": 1.5}, {"branch": 3, "at": "q = (5/17, 3/17, 1/17)", "equivalent_wavevectors": 48, "frequency_cm-1": 66, "speed_km_per_s": 3.4, "lifetime_ps": 15, "percent_of_heat": 1.4}, {"branch": 3, "at": "q = (2/17, 0, 0)", "equivalent_wavevectors": 6, "frequency_cm-1": 25, "speed_km_per_s": 4.1, "lifetime_ps": 49, "percent_of_heat": 1.3}, {"branch": 3, "at": "q = (4/17, 2/17, 0)", "equivalent_wavevectors": 24, "frequency_cm-1": 52, "speed_km_per_s": 3.7, "lifetime_ps": 22, "percent_of_heat": 1.3}, {"branch": 3, "at": "q = (2/17, 2/17, 0)", "equivalent_wavevectors": 12, "frequency_cm-1": 32, "speed_km_per_s": 3.7, "lifetime_ps": 33, "percent_of_heat": 1.2}, {"branch": 3, "at": "q = (4/17, 2/17, 2/17)", "equivalent_wavevectors": 24, "frequency_cm-1": 55, "speed_km_per_s": 3.5, "lifetime_ps": 20, "percent_of_heat": 1.0}], "heat_capacity_weighted_anharmonic_linewidth_percent_of_frequency": 0.86, "cubic_forces_at_classical_thermal_displacements_percent_of_harmonic": 15, "four_phonon_percent_of_heat_carrying_phonons_scattering": 8, "tunnelling_percent_of_conductivity": 1}, "structure": {"cell": {"a": 6.491}, "sites": [["Gd", "4a", 0, 0, 0], ["Ni", "4c", 0.25, 0.25, 0.25], ["Bi", "4b", 0.5, 0.5, 0.5]], "relaxed_in": "r²SCAN", "starting_structure": "a calculated one from the Materials Project"}, "ground_state": {"method": "r²SCAN", "program": "dft", "energy_above_hull_meV_per_atom": 4, "magnetic_order": "antiferromagnetic"}, "notes_on_the_results": {"notes": ["The force constants were fitted to the forces in 78 randomly displaced supercells, without the long-range forces of Born charges, which couldn't be calculated.", "The forces are those of the antiferromagnetic state that was calculated, at 0 K. Its spins then have less symmetry than the crystal, so the fit averages the force constants over their domains, and misses the harmonic forces by 0.6%. Heat that the spins carry is left out, and so is their scattering of phonons. That scattering would lower the lattice's part, above all where the spins are disordered. In our test at 300 K, MnF₂, MnO and MnTe, and NiO and Fe₂O₃ with a U, came out at 0.7 to 1.4 times their measured conductivities, but Cr₂O₃ at 3.4 times.", "The conductivity would be 10% higher without four-phonon scattering, and 1% lower in the relaxation-time approximation.", "Our own correction for the longest sound waves, which phono3py's mesh samples poorly, gives 4% of the conductivity.", "By the fitted force constants, the lowest optical mode at Γ is 133 cm⁻¹, with 50% of its kinetic energy on Bi and 42% on Gd; and the lowest mode of the waves that double the cell, at X, is 65 cm⁻¹, moving the atoms mostly along the wavevector, with 58% of its kinetic energy on Bi and 42% on Gd. A mode can be low because its atoms are heavy, so these shares needn't show which atom is held most loosely.", "A separate calculation of its harmonic spectrum, by frozen waves, found no imaginary mode at its own wavevectors."]}, "run_times": {"this_property": ["Drawing of randomly displaced supercells: 1 s on 4 vCPUs (Intel Xeon).", "r²SCAN single point, 82 runs (spin-polarised): from 19 s (18 atoms, 3×3×3 k-mesh) to 3.0 min (30 atoms, 80 k-points) on 16 vCPUs, summing to 70 min.", "PBEsol+U single point, 2 runs (6 atoms, spin-polarised): 6 s (64 k-points) and 27 s (864 k-points) on 4 vCPUs (AMD EPYC).", "PBEsol+U relaxation (6 atoms, 256 k-points, spin-polarised, 5 steps): 18 s on 4 vCPUs (AMD EPYC).", "PBEsol+U single point with band energies, 2 runs (6 atoms, 864 k-points, spin-polarised): 24 s (bands at 181 k-points) and 35 s (bands at 523 k-points) on 16 vCPUs (AMD EPYC).", "PBEsol+U single point with band energies (6 atoms, 864 k-points, bands at 14 k-points, spin-polarised): 28 s on 4 vCPUs (AMD EPYC).", "phono3py and FourPhonon, phonon Boltzmann transport with three-phonon scattering and randomly sampled four-phonon processes, after a fit of force constants to given forces (3 atoms, 4,913 three-phonon q-points): 91 s on 16 vCPUs (AMD EPYC).", "Together these used 19 vCPU-hours."]}}